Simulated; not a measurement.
{"formula": "V3TeBr4Cl3", "space_group": "P1", "property": "refractive index and optical absorption", "method": {"name": "r²SCAN+U+rVV10 by independent particles, moved to HSE06's gap, without excitons, local fields, phonons or spin–orbit coupling", "program": "dft", "known_error": "We have no test on magnets, and in our tests on 54 other crystals with direct gaps over 1.2 eV, it missed the refractive index measured below the gap by 3% on average."}, "notes": ["Those differ slightly, which adds to the error of any difference between the runs, and can by itself fail a check.", "HSE06 can hold up moments and open a false gap in a compound that is really a metal, as many with one d electron or a mixed valence are.", "The onsets share the error of HSE06's gap. In our tests on 44 magnetic insulators of 3d metals, HSE06 missed the measured gap, mostly an edge of absorption, by 0.7 eV on average, and was usually too wide.", "Coordinates of k are in the reciprocal axes of the conventional cell.", "The remaining notes are on the crystal's structure and ground state.", "In our tests on five chlorides and bromides, the gap in r²SCAN with a U was up to 1.5 eV too narrow.", "r²SCAN+U+rVV10 can choose the wrong magnetic order, or give one to a crystal that really has none.", "With a U, an order of the d orbitals can distort a crystal far more than it really does."], "caution": "Some of these results are doubtful; see the notes after them.", "structure": {"cell": {"a": 6.206, "b": 7.22, "c": 7.38, "alpha": 60.82, "beta": 88.8, "gamma": 89.53}, "sites": [["V", "1a", 0, 0, 0], ["V", "1a", 0.0019, 0.5332, 0.0004], ["V", "1a", 0.9934, 0.5165, 0.494], ["Te", "1a", 0.7112, 0.6727, 0.1749], ["Br", "1a", 0.247, 0.3473, 0.8307], ["Br", "1a", 0.7755, 0.6796, 0.6676], ["Br", "1a", 0.7757, 0.186, 0.151], ["Br", "1a", 0.7773, 0.1778, 0.6743], ["Cl", "1a", 0.2025, 0.8385, 0.3127], ["Cl", "1a", 0.2065, 0.3719, 0.3221], ["Cl", "1a", 0.223, 0.8431, 0.8466]], "relaxed_in": "r²SCAN+U+rVV10 (U = 1 eV on V)", "starting_structure": "a calculated one, made by putting other elements into a structure from the Materials Project or the Crystallography Open Database and relaxing it with the learned potential PET-OMat"}, "values": {"refractive_index_at_long_wavelengths": 2.26, "electronic_permittivity": 5.12, "refractive_index_at_589_nm": 2.52, "refractive_index_at_589_nm_by_polarisation": {"at 25° from a": 2.25, "at 54° from c": 2.47, "at 35° from b": 2.85}, "birefringence_at_long_wavelengths": 0.24, "birefringence_at_589_nm": 0.599, "abbe_number": null, "onset_of_direct_absorption_at_1_per_μm_eV": 1.98, "onset_above_band_gap_eV": 0.05, "onset_of_direct_absorption_at_10_per_μm_eV": 2.54, "direct_absorption_at_589_nm_per_μm": 6.7, "efficiency_of_an_ideal_solar_cell_0.5_μm_thick_by_direct_absorption_percent": 22.4}, "ground_state": {"method": "r²SCAN+U+rVV10", "program": "dft", "energy_above_hull_meV_per_atom": 137, "magnetic_order": "ferromagnetic"}, "notes_on_the_results": {"notes": ["Every transition is moved up by 1.17 eV, which makes the least direct gap 1.98 eV, as in HSE06. The band gap in HSE06 is 1.93 eV, and without phonons nothing is absorbed between the two.", "The transition across r²SCAN+U+rVV10's least direct gap, at a point near k = (−0.01, 0.32, 0.56), is weak: its Kane energy 2|p|²/m is 0.01 eV, as a mean over polarisations. No transition at that point up to 3.0 eV higher has a mean Kane energy of 1 eV.", "The polarisations' onsets lie close together: their spread, from where one reaches 1 per μm to where all do, is 0.07 eV.", "Up to 9 eV, the mean ε₂, smoothed by 0.1 eV, has peaks of 2.7 at 2.7 eV, 5.4 at 4.6 eV, 5.1 at 5.3 eV and 3.4 at 7.5 eV.", "Light of 589 nm lies above the direct gap, so the index there is the real part of a complex one, which we haven't tested and which can change fast with the wavelength. The mean index rises by 0.0894 from 656 to 486 nm, for an Abbe number of 16.9, which doesn't count, since the crystal absorbs at or near those wavelengths.", "The mean indices, the absorption, its onsets and the efficiency are from n and k averaged over the three principal polarisations, whose permittivities are the eigenvalues of the complex tensor. The electronic permittivity is the mean of those eigenvalues in the static limit, and so needn't be the mean index squared. At 589 nm the three polarisations have indices of 2.27, 2.50 and 2.80, and coefficients 4πk/λ of 5.8, 11 and 3.4 per μm. The principal polarisations aren't all linear here, so their indices differ from those of linear ones, which give the birefringence. Where the polarisations differ much, a real film or powder can be far from their mean, depending on its grains' size and orientation.", "Sunlight (AM1.5G) offers 16.2 mA/cm² above the band gap of 1.93 eV, of which a film 500 nm thick on a mirror, with no reflection at its front, absorbs 15.0. With only the radiative loss of a perfect absorber with that gap, a film's efficiency would be 22.4%. That is as uncertain as the absorption near the edge.", "The shift exceeds the gap that it corrects, so the strength of the absorption near the edge is uncertain. Where that absorption is strong, the index is uncertain too, even at long wavelengths. In a magnet one shift for all transitions is crude, and those within an ion's own shell, which colour many such crystals, are missing. Local fields would lower the index and the absorption most for light polarised perpendicular to its layers. In our tests on four layered semiconductors, that index less the one within the layers was 0.2 to 0.6 too high, so a large birefringence may be half the real one, and a small one many times too small or of the wrong sign. If p, d or f levels of Te form a band edge, spin–orbit coupling mixes them, which can brighten a weak or forbidden transition, though not one that parity forbids.", "The remaining notes are on the crystal's structure and ground state.", "The crystal's relaxation began in space group P3m1 with 11 atoms in the primitive cell, and didn't keep that symmetry."]}, "run_times": {"this_property": ["HSE06 single point with band energies (11 atoms, 36 k-points, bands at 10 k-points, spin-polarised): 4.4 min on 16 vCPUs (Intel Xeon).", "PBEsol+U single point (11 atoms, 8 k-points, spin-polarised): 19 s on 4 vCPUs (Intel Xeon).", "PBEsol+U single point (11 atoms, 8 k-points, spin-polarised): 9 s on 16 vCPUs (Intel Xeon).", "PBEsol+U search for the lowest filling of the orbitals (11 atoms, 8 k-points, spin-polarised, light settings): 52 s on 4 vCPUs (Intel Xeon).", "HSE06 single point with band energies (11 atoms, 36 k-points, bands at 10 k-points, spin-polarised): 18 min on 16 vCPUs (Intel Xeon).", "r²SCAN+U+rVV10 single point with independent-particle optics, 2 runs (11 atoms, 150 k-points, spin-polarised): 3.9 min (1 k-point for the optics, 33 empty bands) and 24 min (68 empty bands, k·p interpolation between the k-points) on 16 vCPUs (Intel Xeon).", "Together these used 14 vCPU-hours."]}}